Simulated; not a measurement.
{"formula": "Co5Pt7", "space_group": "Cm", "property": "a calculation that gave no result", "of": {"calculation": "small strains"}, "method": {"name": "small strains, for the crystal as relaxed in r²SCAN", "program": "The DFT code for the ground state"}, "notes": ["The remaining notes are on the crystal's structure and ground state.", "r²SCAN puts the magnetic metals Cr, Fe and Co too low in energy beside many of their compounds, so one that has been made can seem unstable, most of all where that element is among its competing phases.", "r²SCAN can give a metal moments that are too large, or that the real one lacks, and can choose the wrong order."], "structure": {"cell": {"a": 11.295, "b": 3.819, "c": 8.528, "beta": 116.19}, "sites": [["Co", "2a", 0, 0, 0], ["Co", "2a", 0.0718, 0, 0.7607], ["Co", "2a", 0.1746, 0, 0.5193], ["Co", "2a", 0.4141, 0, 0.7548], ["Co", "2a", 0.8354, 0, 0.517], ["Pt", "2a", 0.2523, 0, 0.2719], ["Pt", "2a", 0.3373, 0, 0.0049], ["Pt", "2a", 0.504, 0, 0.5255], ["Pt", "2a", 0.5885, 0, 0.2692], ["Pt", "2a", 0.6544, 0, -0.004], ["Pt", "2a", 0.7564, 0, 0.7538], ["Pt", "2a", 0.9193, 0, 0.2638]], "relaxed_in": "r²SCAN", "starting_structure": "a calculated one from the Alexandria database"}, "ground_state": {"method": "r²SCAN", "program": "dft", "energy_above_hull_meV_per_atom": 44, "magnetic_order": "ferromagnetic"}, "notes_on_the_results": {"notes": ["A strained cell's electrons did not reach self-consistency."]}, "run_times": {"this_calculation": ["r²SCAN relaxation in a fixed cell for the elastic constants, with its SCF unconverged, 4 runs (12 atoms, 12×12×12 k-mesh, spin-polarised): 21 to 52 min each on 16 vCPUs (AMD EPYC), summing to 2.4 h."]}}